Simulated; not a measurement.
{"material": "amorphous Zr₅₃La₃₆Y₁₁ oxide", "family": "amorphous high-κ oxides", "design": {"base": "Zr", "second": "La", "second_percent": 36, "third": "Y", "third_percent": 11, "fourth": null, "fourth_percent": 0, "nitrogen": 0}, "nominal_atomic_percent": {"La": 13.02, "O": 63.83, "Y": 3.98, "Zr": 19.17}, "method": "One cell of this glass, which learned potentials quenched from the melt and DFT then relaxed. One cell's values scatter about the glass's. Springs kept the hot anions from pairing. So fast a quench leaves more disorder than a real glass has, and the composition may really crystallise or unmix. VASP then calculated the cells in r²SCAN+rVV10 at one k-point, without spin. A cell counts as relaxed if no force is over 0.15 eV/Å. A learned potential proposes how the ions follow a strain or a field, and directions in which it slides are pinned. That can leave one cell's modulus a fifth too high. The moduli are Voigt's averages, an upper bound. Neighbours are counted within 1.32 times the cation's usual distance to its three nearest anions, and their means are over the cations. The mean bond length averages each kind of bond's median. The formation energy is from the elements' crystals and molecules, whose runs had their own cutoff and k-meshes, with no correction. The electrons' responses are plain r²SCAN's. The spectrum is of independent electrons on a finer mesh, with the empty bands raised by HSE06's shift. Tauc's line is fitted where α is 30,000 to 200,000 per cm, and no gap is given where it ends well below the cells' lowest transitions. The index is at 633 nm, from ε∞ in a finite field, with that spectrum's dispersion.", "check_against_measurements": {"summary": "Against measurements on dense films and bulk glasses of oxides and oxynitrides, this method's mean error, and its root-mean-square error in a change, were: density 1% low and 5% (45 cases); Young's modulus 18% low and 21% (29 cases); index 1% high and 3% (34 cases); dielectric constant κ 3% low and 37% (76 cases); Tauc gap 13% low and 23% (31 cases, and 1 with no value). Over amorphous materials of all sorts, they were 1% high and 2% for 50 bond lengths, and 1% high and 13% for 53 coordination numbers. No formation energy or thermal conductivity was compared.", "properties": {"density": {"bar": "met", "least_change_taken_as_resolved": "12%"}, "Young's modulus": {"bar": "missed, with an error in a change of 21% (23% among films), against a bar of 11% and 64% for predicting no change", "least_change_taken_as_resolved": "26%"}, "refractive index": {"bar": "missed, with an error in a change of 4.1% among films, against a bar of 3.5% and 19% for predicting no change", "least_change_taken_as_resolved": "7%"}, "dielectric constant κ": {"bar": "missed, with an error in a change of 37% (45% among films), against a bar of 15% and 90% for predicting no change", "least_change_taken_as_resolved": "57%"}, "Tauc gap": {"bar": "missed, with an error in a change of 23%, against a bar of 9% and 39% for predicting no change", "least_change_taken_as_resolved": "26%"}, "mean bond length": {"bar": "missed, with an error in a change of 2.7% among films, against a bar of 2% and 22% for predicting no change", "least_change_taken_as_resolved": "4%"}, "mean coordination number": {"bar": "missed, with an error in a change of 13% (15% among films), against a bar of 10% and 69% for predicting no change", "least_change_taken_as_resolved": "17%"}}}, "known_limit": "In the comparison with measurements, five of nine films with much La or Zr had a calculated κ of 1.6 to 1.8 times the measured one, though two of LaLuO₃ had a third too little. So a rise in κ that comes from adding either may not be real.", "atoms_in_the_cell": {"La": 14, "O": 65, "Y": 4, "Zr": 19}, "density_g_per_cm3": 5.62, "youngs_modulus_gpa": 98.47, "mean_coordination": 6.405, "mean_bond_length_angstrom": 2.276, "formation_energy_ev_per_atom": -3.731, "bulk_modulus_gpa": 103.19, "shear_modulus_gpa": 36.716, "failures": [], "structure_from_the_learned_potential": {"cubic_cell_side_angstrom": 11.443, "positions_angstrom": {"La": [[1.837, 7.449, 4.975], [0.546, 4.312, 7.089], [6.434, 0.973, 8.002], [10.039, 7.73, 0.967], [3.271, 2.164, 9.611], [4.103, 4.49, 2.169], [5.032, 8.285, 2.922], [7.282, 10.942, 3.724], [6.426, 2.354, 0.242], [0.951, 5.057, 10.714], [2.486, 8.18, 0.404], [9.258, 6.995, 8.247], [3.739, 10.607, 5.909], [9.868, 1.027, 5.326]], "O": [[7.697, 11.076, 10.296], [2.135, 6.902, 9.882], [5.431, 2.957, 9.591], [6.699, 11.316, 1.318], [7.354, 3.402, 2.682], [11.285, 3.622, 1.078], [11.262, 2.568, 3.455], [7.877, 8.831, 8.495], [4.4, 7.626, 5.107], [6.431, 6.639, 7.132], [2.034, 0.589, 2.425], [7.304, 1.235, 5.319], [5.042, 0.402, 10.127], [3.836, 8.017, 7.999], [6.146, 4.746, 0.742], [7.673, 5.657, 9.907], [4.983, 5.857, 9.476], [1.794, 0.974, 10.965], [0.676, 6.539, 1.149], [0.07, 5.401, 4.876], [5.63, 6.071, 3.232], [9.971, 9.732, 10.976], [6.182, 3.159, 6.697], [10.903, 2.202, 7.099], [5.07, 3.825, 4.435], [7.384, 7.183, 1.112], [10.774, 3.585, 9.665], [2.52, 3.483, 0.113], [8.145, 3.023, 9.221], [11.128, 0.649, 1.087], [9.017, 4.824, 1.246], [10.218, 6.133, 10.412], [3.606, 1.325, 4.562], [1.95, 9.413, 6.389], [2.058, 3.114, 5.759], [9.279, 9.59, 2.31], [4.986, 10.587, 3.817], [4.152, 4.988, 6.7], [10.673, 0.372, 9.625], [4.264, 10.066, 1.065], [4.655, 1.906, 1.678], [1.829, 9.699, 10.127], [9.67, 4.958, 7.125], [5.646, 10.193, 7.274], [2.159, 3.244, 2.732], [2.299, 4.229, 8.74], [1.517, 6.556, 7.228], [9.144, 3.393, 4.588], [4.101, 1.358, 7.307], [5.763, 8.542, 10.218], [11.366, 8.546, 3.892], [0.596, 0.156, 4.629], [8.774, 0.445, 7.791], [4.391, 6.893, 0.88], [8.803, 2.297, 0.379], [10.664, 8.913, 8.426], [7.185, 8.566, 3.905], [2.542, 9.396, 3.396], [2.588, 5.974, 3.25], [9.133, 10.314, 5.104], [0.674, 9.502, 1.157], [7.396, 5.266, 4.839], [9.275, 6.503, 3.247], [8.961, 1.031, 2.888], [9.387, 7.352, 5.892]], "Y": [[6.44, 4.509, 8.444], [1.425, 8.589, 8.295], [9.003, 11.331, 0.866], [0.707, 4.997, 2.813]], "Zr": [[9.233, 8.537, 4.24], [7.503, 5.61, 2.458], [7.097, 3.129, 4.722], [3.29, 6.053, 8.358], [5.999, 6.529, 11.168], [9.883, 1.989, 8.752], [5.46, 5.968, 5.378], [9.504, 2.849, 2.273], [4.076, 2.903, 5.99], [5.857, 10.417, 11.107], [0.771, 10.173, 3.088], [9.119, 4.404, 10.702], [9.489, 5.452, 5.187], [1.607, 1.872, 4.197], [4.025, 0.198, 2.396], [1.25, 2.142, 1.12], [9.225, 10.244, 9.047], [5.818, 8.388, 8.109], [0.457, 10.858, 11.0]]}}, "structure_relaxed_by_dft": {"cubic_cell_side_angstrom": 11.444, "positions_angstrom": {"La": [[1.836, 7.449, 4.984], [0.55, 4.304, 7.095], [6.432, 0.984, 8.027], [10.048, 7.732, 0.947], [3.299, 2.177, 9.644], [4.086, 4.503, 2.161], [5.017, 8.279, 2.931], [7.295, 10.918, 3.707], [6.44, 2.366, 0.257], [0.958, 5.058, 10.72], [2.486, 8.193, 0.398], [9.251, 7.002, 8.241], [3.753, 10.585, 5.938], [9.866, 1.016, 5.331]], "O": [[7.683, 11.087, 10.283], [2.143, 6.909, 9.884], [5.448, 2.982, 9.588], [6.721, 11.319, 1.321], [7.365, 3.41, 2.663], [11.285, 3.634, 1.077], [11.257, 2.564, 3.45], [7.866, 8.816, 8.548], [4.387, 7.625, 5.124], [6.446, 6.644, 7.122], [2.021, 0.59, 2.434], [7.293, 1.219, 5.285], [5.037, 0.436, 10.157], [3.831, 8.027, 7.996], [6.134, 4.748, 0.739], [7.678, 5.67, 9.91], [5.008, 5.884, 9.448], [1.808, 0.98, 10.979], [0.686, 6.555, 1.134], [0.068, 5.382, 4.889], [5.632, 6.065, 3.242], [9.974, 9.741, 10.973], [6.197, 3.152, 6.69], [10.92, 2.194, 7.09], [5.071, 3.812, 4.423], [7.375, 7.196, 1.114], [10.792, 3.587, 9.648], [2.526, 3.503, 0.134], [8.157, 3.037, 9.229], [11.129, 0.676, 1.081], [9.012, 4.838, 1.222], [10.233, 6.141, 10.388], [3.607, 1.312, 4.553], [1.935, 9.422, 6.393], [2.06, 3.105, 5.766], [9.287, 9.588, 2.308], [4.996, 10.582, 3.84], [4.155, 4.981, 6.697], [10.673, 0.376, 9.628], [4.267, 10.079, 1.086], [4.664, 1.91, 1.709], [1.822, 9.711, 10.112], [9.644, 4.938, 7.131], [5.65, 10.2, 7.312], [2.142, 3.252, 2.748], [2.306, 4.237, 8.75], [1.512, 6.555, 7.236], [9.145, 3.375, 4.58], [4.092, 1.359, 7.319], [5.741, 8.551, 10.242], [11.372, 8.522, 3.875], [0.582, 0.152, 4.618], [8.784, 0.449, 7.777], [4.379, 6.887, 0.884], [8.811, 2.294, 0.372], [10.652, 8.916, 8.415], [7.198, 8.533, 3.887], [2.546, 9.389, 3.397], [2.576, 5.987, 3.254], [9.133, 10.291, 5.096], [0.679, 9.528, 1.154], [7.399, 5.257, 4.835], [9.301, 6.474, 3.238], [8.957, 1.027, 2.875], [9.387, 7.335, 5.888]], "Y": [[6.472, 4.512, 8.43], [1.413, 8.587, 8.296], [9.005, 11.336, 0.858], [0.689, 5.023, 2.816]], "Zr": [[9.241, 8.518, 4.236], [7.511, 5.62, 2.454], [7.093, 3.119, 4.703], [3.293, 6.052, 8.357], [5.992, 6.533, 11.167], [9.888, 1.988, 8.743], [5.463, 5.969, 5.379], [9.507, 2.847, 2.273], [4.079, 2.894, 5.98], [5.844, 10.43, 11.124], [0.769, 10.164, 3.098], [9.136, 4.41, 10.688], [9.485, 5.43, 5.194], [1.596, 1.872, 4.207], [4.018, 0.212, 2.437], [1.246, 2.149, 1.131], [9.218, 10.249, 9.045], [5.818, 8.383, 8.125], [0.46, 10.876, 11.0]]}}, "run_times": ["melt and quench on the learned potential PET-MAD-S 1.6 (with VASP's single points, to correct its pressure), 6 runs (97 to 102 atoms): 7,183 to 14,012 s each on 4 vCPUs (AMD EPYC).", "r²SCAN+rVV10 relaxation in VASP, 6 runs (97 to 102 atoms): 341 to 911 s each on 16 vCPUs (AMD EPYC, Intel Xeon).", "r²SCAN response to a field in VASP, 4 runs (97 to 102 atoms): 2,931 to 3,645 s each on 16 vCPUs (AMD EPYC).", "r²SCAN response to a field in VASP (again, by damped steps, as the Born charges had missed their sum rule), 2 runs (97 atoms): 3,263 to 3,823 s each on 16 vCPUs (AMD EPYC).", "r²SCAN+rVV10 force constants in VASP, 4 runs (97 to 102 atoms): 669 to 1,932 s each on 16 vCPUs (AMD EPYC, Intel Xeon).", "r²SCAN+rVV10 elastic constants in VASP, with no result: 1,020 s on 16 vCPUs (AMD EPYC).", "HSE06 levels in VASP, 4 runs (97 to 102 atoms): 238 to 662 s each on 16 vCPUs (AMD EPYC, Intel Xeon).", "r²SCAN optical spectrum in VASP, 4 runs (97 to 102 atoms): 858 to 1,795 s each on 16 vCPUs (AMD EPYC, Intel Xeon).", "r²SCAN+rVV10 elastic constants in VASP, 5 runs (97 to 102 atoms): 1,006 to 2,590 s each on 16 vCPUs (AMD EPYC)."]}